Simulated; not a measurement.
{"formula": "Li7Fe5O12", "space_group": "C2", "property": "Bader charges", "method": {"name": "r²SCAN+U (U = 2.5 eV on Fe), with Bader's analysis of the density", "program": "our DFT code", "known_error": "In our tests on over 100 crystals, our DFT code's and VASP's mean charges of an element differed by 0.01 e in the median, and by about 0.3 e at most, in perchlorates, where our DFT code's match a calculation with all the electrons."}, "notes": ["Sites are numbered by element in the order of the structure's list, and are given only where an element's atoms differ by 0.05 e or more.", "A Bader charge is not an oxidation state: in a salt it's usually smaller, and in an alloy it also counts how the atoms share the space.", "Our own script averages the atoms' charges, and gives any maximum of the density on a bond between two like atoms of a non-metal or metalloid to those atoms.", "The remaining notes are on the crystal's structure and ground state.", "In our tests on oxides, the gap in r²SCAN with a U missed measured ones by 0.5 eV on average, and was about as often too wide as too narrow.", "r²SCAN+U can choose the wrong magnetic order, or give one to a crystal that really has none."], "caution": "The crystal's structure or ground state is in some doubt; see the notes after the results.", "values": {"mean_charges_e": {"Li": 0.9, "Fe": 1.91, "O": -1.32}, "charges_of_unlike_sites_e": {"Fe1": 1.98, "Fe2": 1.89, "Fe3": 1.88, "Fe4": 1.9, "O1": -1.38, "O2": -1.25, "O3": -1.28, "O4": -1.39, "O5": -1.38, "O6": -1.24}, "mean_basin_volumes_Å3": {"Li": 2.8, "Fe": 7.2, "O": 12.7}}, "structure": {"cell": {"a": 5.165, "b": 8.584, "c": 9.481, "beta": 98.09}, "sites": [["Li", "2a", 0, 0, 0], ["Li", "2a", 0, 0.3263, 0], ["Li", "2b", 0, 0.4939, 0.5], ["Li", "4c", 0.2405, 0.6594, 0.7512], ["Li", "4c", 0.2408, 0.8339, 0.2411], ["Fe", "2a", 0, 0.6708, 0], ["Fe", "2b", 0, 0.1661, 0.5], ["Fe", "2b", 0, 0.822, 0.5], ["Fe", "4c", 0.2449, 0.4923, 0.2441], ["O", "4c", 0.0961, 0.9946, 0.3685], ["O", "4c", 0.098, 0.5113, 0.8764], ["O", "4c", 0.121, 0.8262, 0.8806], ["O", "4c", 0.1414, 0.3273, 0.3776], ["O", "4c", 0.1443, 0.6601, 0.3817], ["O", "4c", 0.1716, 0.1619, 0.8881]], "relaxed_in": "r²SCAN+U (U = 2.5 eV on Fe)", "starting_structure": "a calculated one from the Materials Project"}, "ground_state": {"method": "r²SCAN+U", "program": "our DFT code", "energy_above_hull_meV_per_atom": 16, "magnetic_order": "antiferromagnetic", "kind_of_order_is_decided_in_this_method": false}, "notes_on_the_results": {"notes": ["The remaining notes are on the crystal's structure and ground state.", "The magnetic order is undecided, since the lowest states are too close to rank with confidence."]}, "run_times": {"this_property": ["Our DFT code, r²SCAN+U single point with Bader charges (48 atoms, 96 k-points, spin-polarised): 2.4 min on 16 vCPUs (Intel Xeon)."]}}